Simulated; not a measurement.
{"title": "Co-reactant's ligand exchange, on β-Si₃N₄(0001) with 6.0 NH₂ and 6.0 NH per nm²: first InMe₃ binds at N–H and loses Me as CH₄; and in this step NH₃ replaces the grafted group's Me with NH₂, releasing CH₄", "sort": "co-reactant's ligand exchange", "process": "Steps of this sort occur in a co-reactant's half-cycle of atomic layer deposition. These molecules and this surface are one of many combinations that were calculated for comparison, and need not be a working process.", "equation": "N–InMe₂* + NH₃ → N–InMe(NH₂)* + CH₄", "notation": "A star marks what is bound to the surface. The atoms before a grafted atom count the surface's hydrogens that its ligands have taken, and it may be bonded to more. Me is methyl.", "surface": "β-Si₃N₄(0001) with 6.0 NH₂ and 6.0 NH per nm², carrying the product of N–H* + InMe₃ → N–InMe₂* + CH₄. Its In atom is bonded to one N and two NH₂ of the face's own", "molecules": ["InMe₃, trimethylindium (TMIn)", "NH₃, ammonia", "CH₄, methane"], "series": [{"series": "on several surfaces: first InMe₃ binds at X–H and loses Me as CH₄; and in this step NH₃ replaces the grafted group's Me with NH₂, releasing CH₄", "what_changes": "the surface", "here": "β-Si₃N₄(0001) with 6.0 NH₂ and 6.0 NH per nm²"}, {"series": "on β-Si₃N₄(0001) with 6.0 NH₂ and 6.0 NH per nm²: first MMe₃ binds at N–H and loses Me as CH₄; and in this step NH₃ replaces the grafted group's Me with NH₂, releasing CH₄", "what_changes": "the central atom M", "here": "In"}, {"series": "on β-Si₃N₄(0001) with 6.0 NH₂ and 6.0 NH per nm²: first InMe₃ binds at N–H and loses Me as CH₄; and in this step HY replaces the grafted group's Me with Y, releasing CH₄", "what_changes": "the molecule HY", "here": "NH₃"}, {"series": "on β-Si₃N₄(0001) with 6.0 NH₂ and 6.0 NH per nm²: first InMe₃ binds at N–H and loses Me as CH₄; and in this step NH₃ replaces the grafted group's Me with NH₂, releasing CH₄, with or without a helper, whose own adsorption counts in energies from the gas", "what_changes": "the helping molecule", "here": "none"}, {"series": "on β-Si₃N₄(0001) with 6.0 NH₂ and 6.0 NH per nm²: NH₃ replaces one Me of grafted InMe₃ after another", "what_changes": "the number of ligands already replaced", "here": 0}], "method": {"slab": "The slab was cut from the bulk crystal, with five atomic planes. Its lowest layers are held at the bulk's places, and their cut bonds are capped with H. Its top was annealed with the learned potential PET-MAD-S 1.6, and r²SCAN+rVV10 then chose among several forms. The cell has r²SCAN+rVV10's own lattice constants. The crystal's own narrow channels run straight through the slab, to its held back. For this record DFT relaxed all but the 60 held atoms of the slab's 167 (InSi₄₅C₂H₅₀N₆₉), in a periodic cell of 13.16 by 13.16 Å at 120° (1.50 nm²) that is 25 Å high.", "dft": "Plane-wave PAW DFT in our DFT code, with a cutoff of 510 eV (around which the plane waves fade out), the Γ point alone, Gaussian smearing of 0.01 eV and a dipole correction. Each gas is one molecule in a box, at the same cutoff. Structures were converged on r²SCAN+rVV10's own forces, to 0.03 eV/Å unless a doubt says otherwise, by our optimiser, in which a learned potential only chooses the next point. Each energy is then a single point with a search for lower electronic states, magnetic ones included. The values in HSE06-D3(BJ), rev-vdW-DF2, RPBE and ωB97M-V are such single points on r²SCAN+rVV10's structures, and not those methods' own minima or saddles. RPBE has no dispersion term, so can put a state that dispersion binds, as it does a large adsorbed molecule, far too high.", "search": "Paths were searched with the potential PET-MAD (PET-MAD-S 1.6, learned from r²SCAN without spin), with D3(BJ) added. From 7 choices of reacting atoms it relaxed 198 poses with the bonds half made, tried to climb from 30 of them to saddles, and drove the bonds from 20 other starts, and found 30 paths, repeats included. The choices were of these sorts: at the grafted In, with the molecule's hydrogen going straight to the Me; at the grafted In, with the molecule's proton passed on by an NH₂ bonded to one Si; at the grafted In, with the molecule's proton passed on by an NH bonded to two Si; at the grafted In, with the molecule's proton passed on by an NH₂ bonded to one In and one Si. A second learned potential made 144 further searches for saddles and relaxed 200 poses of the adsorbed gas. 6 of the lowest paths were then tried in DFT. The record gives one that runs downhill from the gas if there is one, and otherwise the lowest, preferring those without side reactions. Each saddle has a negative curvature in DFT, and was followed down on both sides. A lower path, or another reaction altogether, may exist. Any barrier between the gas and the path's start wasn't searched for in DFT.", "zero_point_terms": "They are harmonic, from the vibrations of 20 atoms at and around the reacting bonds, with all the others held. Each is for r²SCAN+rVV10's own states, and needn't suit a method whose value is between others.", "warnings": "The optimiser's points go through the program's interface for dynamics, which can warn of a trajectory's energy whenever the search jumps to an unrelated structure. A real change of electronic state at a given structure shows against its single point, and is then listed as a doubt."}, "known_errors": ["This sort of step missed our check against measurements. Against 4 measured apparent activation energies, of silanes with silica's OH and of water with Al–CH₃, with zero-point terms added, r²SCAN+rVV10 was off by 0.27 eV on average (31% of their mean size), and too low in 2. On the same structures the error was 0.26 eV (30%) in HSE06-D3(BJ), 0.28 eV (33%) in rev-vdW-DF2, 0.48 eV (56%) in RPBE. Of 5 differences over 0.3 eV between those cases, r²SCAN+rVV10 had the right sign in 3, and was off by 0.45 eV (55%) on average. One reference was measured in supercritical CO₂, and one is our slope through two measured rates. No barrier of a metal precursor, or on a nitride, was checked. As a rough test of energies, one molecule's ligand exchanges in r²SCAN+rVV10 released this share of a whole cycle's measured heat, which includes the film's condensation: 72% for Al₂O₃.", "In 97 random steps of this kind, searched with one potential, a second search with twice the tries found a path more than 0.1 eV lower, or one with no barrier, in 16, where barriers averaged 0.9 eV. Three slower ones hadn't ended, and neither search can find a mechanism that wasn't among its routes.", "On our structures, mostly of non-metals, VASP's single points repeated 133 of r²SCAN+rVV10's barriers to 0.008 eV on average (1% of their mean size), and 159 reaction energies to 0.012 eV (1%). A finer k-mesh moved such values by under 0.01 eV on average (under 1%), and by 0.17 eV at most.", "Energies are electronic ones, extrapolated to no smearing, with no zero-point, thermal or entropy terms and no spin–orbit coupling. They hold for this slab and coverage, and the slab's size wasn't varied for this case."], "reacting_bonds": {"site_and_mechanism": "at the grafted In, with the molecule's hydrogen going straight to the Me", "bonds_to_form": ["H169–C164", "In159–N168"], "bonds_to_break": ["N168–H169", "In159–C164"]}, "outcome": "One saddle was found on the path.", "values": [{"quantity": "barrier", "definition": "The energy of the saddle less that of the adsorbed complex. The path itself starts 0.11 eV above the latter, and no barrier between those two was calculated.", "eV": {"r²SCAN+rVV10": 1.29, "HSE06-D3(BJ)": 1.39, "rev-vdW-DF2": 1.31, "RPBE": 1.43, "ωB97M-V": 1.48}, "agreement": "The slab's 4 methods with dispersion span 0.19 eV, or 15% of r²SCAN+rVV10's value.", "zero_point_term_to_add_eV": {"r²SCAN+rVV10": -0.15}}, {"quantity": "saddle's energy from the gas", "definition": "The energy of the saddle less that of the reactants apart. It's negative where the saddle lies below the gas's level.", "eV": {"r²SCAN+rVV10": 0.89, "HSE06-D3(BJ)": 0.99, "rev-vdW-DF2": 0.93, "RPBE": 1.35, "ωB97M-V": 1.1}, "agreement": "The slab's 4 methods with dispersion agree on the sign, and span 0.21 eV, or 24% of r²SCAN+rVV10's value. RPBE, without dispersion, has the same sign as r²SCAN+rVV10.", "zero_point_term_to_add_eV": {"r²SCAN+rVV10": -0.07}}, {"quantity": "reverse barrier", "definition": "The energy of the saddle less that of the path's end.", "eV": {"r²SCAN+rVV10": 1.63, "HSE06-D3(BJ)": 1.68, "rev-vdW-DF2": 1.62, "RPBE": 1.83, "ωB97M-V": 1.79}, "agreement": "The slab's 4 methods with dispersion span 0.17 eV, or 10% of r²SCAN+rVV10's value.", "zero_point_term_to_add_eV": {"r²SCAN+rVV10": -0.12}}, {"quantity": "adsorption energy", "definition": "The energy of the adsorbed complex less that of the reactants apart. It's negative where the gas binds, before it reacts. Only places near the reacting sites were searched.", "eV": {"r²SCAN+rVV10": -0.4, "HSE06-D3(BJ)": -0.4, "rev-vdW-DF2": -0.37, "RPBE": -0.08, "ωB97M-V": -0.38}, "agreement": "The slab's 4 methods with dispersion agree on the sign, and span 0.03 eV, or 8% of r²SCAN+rVV10's value. RPBE, without dispersion, has the same sign as r²SCAN+rVV10.", "zero_point_term_to_add_eV": {"r²SCAN+rVV10": 0.08}}, {"quantity": "reaction energy", "definition": "The energy of the products apart less that of the reactants apart. It's negative where the step releases energy. The surface after was relaxed from this path's end, and may not be in its lowest form.", "eV": {"r²SCAN+rVV10": -0.57, "HSE06-D3(BJ)": -0.49, "rev-vdW-DF2": -0.54, "RPBE": -0.54, "ωB97M-V": -0.51}, "agreement": "The slab's 4 methods with dispersion agree on the sign, and span 0.08 eV, or 14% of r²SCAN+rVV10's value. RPBE, without dispersion, has the same sign as r²SCAN+rVV10.", "zero_point_term_to_add_eV": {"r²SCAN+rVV10": 0.0}}, {"quantity": "reaction energy to the lowest product found", "definition": "The same equation's energy, to the lowest product of a separate search over sites and conformers, which a learned potential proposed and DFT relaxed. No path to that product was calculated. This case's series take this value. Its route or site, before it relaxed: at the grafted In, with the molecule's hydrogen going straight to the Me. In it In159 is bonded to N168, N101, C164, N133 and N152; N168 is bonded to H171, H170 and In159.", "eV": {"r²SCAN+rVV10": -0.7, "HSE06-D3(BJ)": -0.63, "rev-vdW-DF2": -0.64, "RPBE": -0.66, "ωB97M-V": -0.62}, "agreement": "The slab's 4 methods with dispersion agree on the sign, and span 0.08 eV, or 11% of r²SCAN+rVV10's value. RPBE, without dispersion, has the same sign as r²SCAN+rVV10."}, {"quantity": "reaction energy before anything leaves", "definition": "The energy of the path's end less that of the reactants apart.", "eV": {"r²SCAN+rVV10": -0.74, "HSE06-D3(BJ)": -0.69, "rev-vdW-DF2": -0.69, "RPBE": -0.48, "ωB97M-V": -0.69}, "agreement": "The slab's 4 methods with dispersion agree on the sign, and span 0.05 eV, or 7% of r²SCAN+rVV10's value. RPBE, without dispersion, has the same sign as r²SCAN+rVV10.", "zero_point_term_to_add_eV": {"r²SCAN+rVV10": 0.05}}, {"quantity": "desorption energy of what leaves", "definition": "The energy of the products apart less that of the path's end. It includes the surface's relaxation afterwards, and no barrier to it was searched for.", "eV": {"r²SCAN+rVV10": 0.17, "HSE06-D3(BJ)": 0.2, "rev-vdW-DF2": 0.16, "RPBE": -0.06, "ωB97M-V": 0.18}, "agreement": "The slab's 4 methods with dispersion agree on the sign, and span 0.04 eV, or 24% of r²SCAN+rVV10's value. RPBE, without dispersion, has the opposite sign to r²SCAN+rVV10.", "zero_point_term_to_add_eV": {"r²SCAN+rVV10": -0.05}}], "rate_constants": {"about": "log₁₀ of rates in s⁻¹ over one saddle at one site, by harmonic transition-state theory. Each takes its method's energies, and r²SCAN+rVV10's quantum vibrations of the atoms that the zero-point terms cover, with those under 50 cm⁻¹ raised to that. The spread is that of the methods with dispersion. It isn't the whole error, since tunnelling, other paths, anharmonic motion and the other atoms' entropy are left out. None is given where a barrier is too low for the theory, or from a molecule that the method binds by under 3kT. They haven't been checked against measurements, and aren't rates of growth or etching.", "tables": [{"of": "From the gas over the saddle. It's for a free site and an ideal gas at 1 Torr, and holds while adsorbed molecules mostly desorb again. None is given where they would mostly fill the site.", "rates": [{"celsius": 100, "log10_per_second": {"r²SCAN+rVV10": -8.6, "HSE06-D3(BJ)": -9.9, "rev-vdW-DF2": -9.2, "RPBE": -14.8, "ωB97M-V": -11.5}, "spread_in_decades": 2.9}, {"celsius": 200, "log10_per_second": {"r²SCAN+rVV10": -6.3, "HSE06-D3(BJ)": -7.3, "rev-vdW-DF2": -6.7, "RPBE": -11.1, "ωB97M-V": -8.5}, "spread_in_decades": 2.2}, {"celsius": 300, "log10_per_second": {"r²SCAN+rVV10": -4.7, "HSE06-D3(BJ)": -5.6, "rev-vdW-DF2": -5.1, "RPBE": -8.7, "ωB97M-V": -6.6}, "spread_in_decades": 1.9}, {"celsius": 400, "log10_per_second": {"r²SCAN+rVV10": -3.6, "HSE06-D3(BJ)": -4.3, "rev-vdW-DF2": -3.9, "RPBE": -7.0, "ωB97M-V": -5.2}, "spread_in_decades": 1.6}]}, {"of": "From the adsorbed complex over the saddle. The molecule can desorb instead, so this doesn't rank gases by how readily they react.", "rates": [{"celsius": 100, "log10_per_second": {"r²SCAN+rVV10": -3.2, "HSE06-D3(BJ)": -4.6, "rev-vdW-DF2": -3.4, "RPBE": null, "ωB97M-V": -5.9}, "spread_in_decades": 2.7}, {"celsius": 200, "log10_per_second": {"r²SCAN+rVV10": 0.1, "HSE06-D3(BJ)": -1.1, "rev-vdW-DF2": -0.1, "RPBE": null, "ωB97M-V": -2.0}, "spread_in_decades": 2.1}, {"celsius": 300, "log10_per_second": {"r²SCAN+rVV10": 2.2, "HSE06-D3(BJ)": 1.3, "rev-vdW-DF2": 2.0, "RPBE": null, "ωB97M-V": 0.5}, "spread_in_decades": 1.7}, {"celsius": 400, "log10_per_second": {"r²SCAN+rVV10": 3.7, "HSE06-D3(BJ)": 2.9, "rev-vdW-DF2": 3.6, "RPBE": null, "ωB97M-V": 2.2}, "spread_in_decades": 1.5}]}, {"of": "Backwards from the path's end over the saddle. The molecule can desorb instead, so this doesn't rank gases by how readily they react.", "rates": [{"celsius": 100, "log10_per_second": {"r²SCAN+rVV10": -9.0, "HSE06-D3(BJ)": -9.6, "rev-vdW-DF2": -8.9, "RPBE": null, "ωB97M-V": -11.2}, "spread_in_decades": 2.3}, {"celsius": 200, "log10_per_second": {"r²SCAN+rVV10": -4.8, "HSE06-D3(BJ)": -5.2, "rev-vdW-DF2": null, "RPBE": null, "ωB97M-V": -6.4}}, {"celsius": 300, "log10_per_second": {"r²SCAN+rVV10": null, "HSE06-D3(BJ)": -2.3, "rev-vdW-DF2": null, "RPBE": null, "ωB97M-V": null}}]}]}, "states": {"about": "All of these are r²SCAN+rVV10's, unless a key names another method. An atom's number is its place in the cell, and a bonded neighbour is any atom within about 1.3 times the sum of the covalent radii, which at a saddle can be a mere contact. Energies count from the surface before the step, with any arriving gas far away. An imaginary wavenumber is from DFT's curvature along a direction that the optimiser's model gave, so its size is a lower limit. Stiff vibrations are the harmonic ones above 1300 cm⁻¹, of the atoms around the reacting bonds alone. A slab's gap and edges are those of the whole thin slab at its k-points, surface states and underside included, so they aren't the material's own. Where a molecule has no bound empty level, its LUMO is a state of its box. The dipole is the whole cell's, and is positive where its positive end is on top.", "in_order": [{"state": "the surface before the step", "is": "a minimum", "lengths_Å": {"In159–C164": 2.21}, "bonded_neighbours_Å": {"In159": "N101 2.17, N133 2.41, N152 2.53, C160 2.19, C164 2.21", "C164": "H165 1.09, H167 1.09, H166 1.10, In159 2.21"}, "bader_charges_e": {"In159": 1.48, "C164": -0.38}, "gap_eV": {"r²SCAN+rVV10": 3.76, "HSE06-D3(BJ)": 4.3}, "band_edges_from_the_vacuum_eV": {"r²SCAN+rVV10": {"highest_filled": -4.65, "lowest_empty": -0.89}, "HSE06-D3(BJ)": {"highest_filled": -5.24, "lowest_empty": -0.94}}, "dipole_e_Å": 0.43}, {"state": "the arriving gas", "is": "a molecule of NH₃", "lengths_Å": {"N168–H169": 1.01}, "stiff_vibrations_per_cm": [1669, 1671, 3472, 3592, 3593], "bonded_neighbours_Å": {"N168": "H170 1.01, H169 1.01, H171 1.01", "H169": "N168 1.01"}, "bader_charges_e": {"N168": -1.05, "H169": 0.35}, "homo_lumo_gap_eV": {"r²SCAN+rVV10": 6.23, "HSE06-D3(BJ)": 6.76}}, {"state": "the adsorbed complex", "is": "a minimum off the path, the lowest that was found with the gas whole, which may lie at another site", "energy_eV": -0.4, "lengths_Å": {"N168–H169": 1.02, "N168–H136": 2.09, "H169–N151": 2.34}, "bonded_neighbours_Å": {"H136": "N133 1.03", "N151": "H157 1.01, H154 1.02, Si92 1.75", "N168": "H170 1.01, H171 1.01, H169 1.02", "H169": "N168 1.02"}, "bader_charges_e": {"H136": 0.43, "N151": -1.55, "N168": -1.1, "H169": 0.39, "sum over the atoms from the gas": 0.01}, "gap_eV": {"r²SCAN+rVV10": 3.66, "HSE06-D3(BJ)": 4.18}, "dipole_e_Å": 0.55}, {"state": "the path's start", "is": "a minimum", "energy_eV": -0.29, "lengths_Å": {"H169–C164": 3.11, "In159–N168": 4.04, "N168–H169": 1.01, "In159–C164": 2.22}}, {"state": "the saddle", "is": "a saddle", "energy_eV": 0.89, "lengths_Å": {"H169–C164": 1.57, "In159–N168": 2.34, "N168–H169": 1.18, "In159–C164": 2.92}, "angles_deg": {"N168–H169–C164": 169, "In159–C164–H169": 53, "H169–N168–In159": 76, "C164–In159–N168": 62}, "imaginary_wavenumber_per_cm": 780, "bonded_neighbours_Å": {"In159": "N101 2.14, N168 2.34, N133 2.41, N152 2.56, C160 2.16", "C164": "H166 1.10, H167 1.10, H165 1.10", "N168": "H171 1.01, H170 1.02, H169 1.18, In159 2.34", "H169": "N168 1.18"}, "bader_charges_e": {"In159": 1.6, "C164": -0.41, "N168": -1.22, "H169": 0.44}, "gap_eV": {"r²SCAN+rVV10": 3.27, "HSE06-D3(BJ)": 3.74}, "dipole_e_Å": 0.35}, {"state": "the path's end", "is": "a minimum", "energy_eV": -0.74, "lengths_Å": {"H169–C164": 1.09, "In159–N168": 2.14, "N168–H169": 2.79, "In159–C164": 4.73}, "bonded_neighbours_Å": {"In159": "N168 2.14, N101 2.15, N133 2.39, N152 2.50, C160 2.18", "C164": "H165 1.09, H167 1.09, H166 1.09, H169 1.09", "N168": "H171 1.02, H170 1.02, In159 2.14", "H169": "C164 1.09"}, "bader_charges_e": {"In159": 1.58, "C164": -0.02, "N168": -1.25, "H169": 0.03}, "gap_eV": {"r²SCAN+rVV10": 3.71, "HSE06-D3(BJ)": 4.25}, "dipole_e_Å": 0.47}, {"state": "the surface after the step", "is": "a minimum", "lengths_Å": {"In159–N168": 2.14}, "bonded_neighbours_Å": {"In159": "N168 2.14, N101 2.15, N133 2.40, N152 2.49, C160 2.18", "N168": "H171 1.02, H170 1.02, In159 2.14"}, "bader_charges_e": {"In159": 1.58, "N168": -1.26}, "gap_eV": {"r²SCAN+rVV10": 3.71, "HSE06-D3(BJ)": 4.27}, "band_edges_from_the_vacuum_eV": {"r²SCAN+rVV10": {"highest_filled": -4.61, "lowest_empty": -0.9}, "HSE06-D3(BJ)": {"highest_filled": -5.21, "lowest_empty": -0.94}}, "dipole_e_Å": 0.45}, {"state": "the leaving gas", "is": "a molecule of CH₄", "lengths_Å": {"H169–C164": 1.09}, "bonded_neighbours_Å": {"C164": "H167 1.09, H165 1.09, H166 1.09, H169 1.09", "H169": "C164 1.09"}, "bader_charges_e": {"C164": 0.02, "H169": -0.01}, "homo_lumo_gap_eV": {"r²SCAN+rVV10": 9.74, "HSE06-D3(BJ)": 10.18}}]}, "structures": {"about": "Positions in Å of the reacting groups and the atoms that hold them, with the vacuum along +z. The slab is periodic in its plane, so two bonded atoms may be printed a cell apart. The minima and saddles are r²SCAN+rVV10's.", "the path's start": "N101 4.56 10.05 13.00; N133 2.03 8.94 14.44; N152 6.86 9.04 14.56; In159 4.42 9.15 14.96; C160 4.70 7.32 16.15; C164 3.95 10.53 16.63; H165 4.70 11.29 16.86; H166 3.01 11.06 16.46; H167 3.81 9.91 17.52; N168 7.43 11.12 16.79; H169 6.92 10.66 17.54; H170 8.34 11.37 17.15; H171 6.93 11.98 16.60", "the saddle": "N101 4.59 10.07 13.03; N133 2.02 8.94 14.41; N152 6.85 8.92 14.49; In159 4.35 9.18 14.96; C160 4.36 7.52 16.34; C164 2.70 10.80 16.75; H165 2.67 11.56 17.54; H166 2.04 11.17 15.95; H167 2.24 9.90 17.18; N168 5.42 10.65 16.45; H169 4.27 10.81 16.67; H170 5.90 10.21 17.23; H171 5.90 11.51 16.22", "the path's end": "N101 4.57 10.05 13.01; N133 2.02 8.98 14.45; N152 6.84 9.10 14.52; In159 4.37 9.06 14.90; C160 4.44 7.30 16.18; C164 0.52 10.44 17.28; H165 0.11 11.02 18.11; H166 -0.15 10.52 16.43; H167 0.60 9.40 17.58; N168 4.22 10.57 16.41; H169 1.51 10.82 17.03; H170 4.18 10.11 17.31; H171 5.03 11.18 16.47"}, "run_times": ["search for the lowest product with the learned potential PET-MAD and D3(BJ), 2 runs (171 to 172 atoms): 673 to 968 s each on 16 vCPUs (AMD EPYC).", "first guesses at the step's saddles with the learned potential PET-MAD and D3(BJ), 2 runs (171 to 172 atoms): 540 to 588 s each on 16 vCPUs (AMD EPYC).", "relaxations with a learned potential, and not DFT, 3 runs (166 to 171 atoms): 19 to 59 s each on one shared H100.", "checks of the proposed structures with the learned potential PET-MAD and D3(BJ), 3 runs (171 to 172 atoms): 58 to 1,049 s each on 8 vCPUs (AMD EPYC, Intel Xeon).", "r²SCAN+rVV10 relaxation in our DFT code, with the learned potential PET-MAD choosing the steps, 15 runs (159 to 171 atoms): 33 to 160 s each on 16 vCPUs (AMD EPYC, Intel Xeon).", "r²SCAN+rVV10 single point in our DFT code, with a search for lower electronic states, 18 runs (159 to 171 atoms): 46 to 90 s each on 16 vCPUs (AMD EPYC).", "r²SCAN+rVV10 relaxation of a molecule in our DFT code, with the learned potential PET-MAD choosing the steps, 4 runs (4 to 13 atoms): 14 to 26 s each on 8 vCPUs (AMD EPYC).", "r²SCAN+rVV10 single point of a molecule in our DFT code, with a search for lower electronic states, 4 runs (4 to 13 atoms): 14 to 27 s each on 8 vCPUs (AMD EPYC, Intel Xeon).", "search for the step's paths with the learned potential PET-MAD and D3(BJ) (171 atoms): 9,089 s on 16 vCPUs (Intel Xeon).", "searches for saddles and their ends with a learned potential, and not DFT, 3 runs (171 atoms): 23 to 621 s each on one shared H100.", "turning groups about their bonds, with no energies: 4 s on 4 vCPUs (AMD EPYC).", "r²SCAN+rVV10 search for saddles and their ends in our DFT code, with the learned potential PET-MAD choosing the steps (171 atoms): 1,238 s on 16 vCPUs (AMD EPYC).", "rev-vdW-DF2 single point in our DFT code, with a search for lower electronic states, 2 runs (166 to 167 atoms): 43 to 48 s each on 16 vCPUs (AMD EPYC).", "RPBE single point in our DFT code, with a search for lower electronic states, 2 runs (166 to 167 atoms): 34 to 35 s each on 16 vCPUs (AMD EPYC).", "HSE06-D3(BJ) single point in our DFT code, with a search for lower electronic states (166 atoms): 14 s on one H100.", "ωB97M-V single point in our DFT code, with a search for lower electronic states, 2 runs (166 to 167 atoms): 26 to 30 s each on one H200.", "rev-vdW-DF2 single point of a molecule in our DFT code, with a search for lower electronic states, 2 runs (4 to 5 atoms): 11 to 15 s each on 8 vCPUs (AMD EPYC).", "RPBE single point of a molecule in our DFT code, with a search for lower electronic states, 2 runs (4 to 5 atoms): 7 to 9 s each on 8 vCPUs (AMD EPYC).", "HSE06-D3(BJ) single point of a molecule in our DFT code, with a search for lower electronic states, 2 runs (4 to 5 atoms): 15 to 17 s each on 8 vCPUs (AMD EPYC).", "ωB97M-V single point of a molecule in our DFT code, with a search for lower electronic states, 2 runs (4 to 5 atoms): 38 to 39 s each on 8 vCPUs (AMD EPYC).", "HSE06-D3(BJ) single point in our DFT code, with a search for lower electronic states (167 atoms): 21 s on one H200.", "rev-vdW-DF2 single points on 4 structures in our DFT code, with a search for lower electronic states (171 atoms): 247 s on 16 vCPUs (AMD EPYC).", "RPBE single points on 4 structures in our DFT code, with a search for lower electronic states (171 atoms): 105 s on 16 vCPUs (AMD EPYC).", "HSE06-D3(BJ) single points on 4 structures in our DFT code, with a search for lower electronic states (171 atoms): 61 s on one H200.", "ωB97M-V single points on 4 structures in our DFT code, with a search for lower electronic states (171 atoms): 105 s on one H200.", "r²SCAN+rVV10 force constants by finite differences in our DFT code, 5 runs (166 to 171 atoms): 825 to 1,447 s each on 16 vCPUs (AMD EPYC, Intel Xeon).", "r²SCAN+rVV10 force constants by finite differences in our DFT code, 2 runs (4 to 5 atoms): 47 to 70 s each on 8 vCPUs (AMD EPYC)."]}